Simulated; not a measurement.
{"formula": "Ca2Zn4GaSi3", "space_group": "P-4m2", "property": "electric field gradients and quadrupole couplings", "method": {"name": "r²SCAN", "program": "dft", "known_error": "In our tests on 74 crystals, 83 quadrupole couplings of various elements lay typically 10% from the measured ones, and within 25% four times in five, though small ones can be far off."}, "notes": ["The gradients are for atoms at rest. Vzz is the tensor's principal value of largest size. A coupling is the size of eQVzz/h, for the isotope's tabulated quadrupole moment Q (Stone, IAEA, INDC(NDS)-0833, 2021). A site's number counts its element's sites in the structure's order."], "caution": "Some of these results are doubtful; see the notes after them.", "values": {"sites": {"Ca": {"Vzz_1e21_V_per_m2": 1.18, "asymmetry": 0.3, "isotope": "43Ca", "quadrupole_coupling_size_MHz": 1.16, "highest_NQR_line_MHz": 0.246}, "Zn1": {"Vzz_1e21_V_per_m2": -2.5, "asymmetry": 0.0, "isotope": "67Zn", "quadrupole_coupling_size_MHz": 7.36, "highest_NQR_line_MHz": 2.21}, "Zn2": {"Vzz_1e21_V_per_m2": -2.83, "asymmetry": 0.0, "isotope": "67Zn", "quadrupole_coupling_size_MHz": 8.35, "highest_NQR_line_MHz": 2.51}, "Zn3": {"Vzz_1e21_V_per_m2": -3.13, "asymmetry": 0.19, "isotope": "67Zn", "quadrupole_coupling_size_MHz": 9.24, "highest_NQR_line_MHz": 2.75}, "Ga": {"Vzz_1e21_V_per_m2": -8.88, "asymmetry": 0.0, "Vzz_axis": "along c", "isotope": "69Ga", "quadrupole_coupling_size_MHz": 36.7, "highest_NQR_line_MHz": 18.4}, "Si1": {"Vzz_1e21_V_per_m2": -3.38, "asymmetry": 0.0}, "Si2": {"Vzz_1e21_V_per_m2": 0.12, "asymmetry": 0.52}}}, "structure": {"cell": {"a": 4.121, "c": 10.601}, "sites": [["Ca", "2g", 0, 0.5, 0.2463], ["Zn", "1a", 0, 0, 0], ["Zn", "1b", 0.5, 0.5, 0], ["Zn", "2g", 0, 0.5, 0.6393], ["Ga", "1c", 0.5, 0.5, 0.5], ["Si", "1d", 0, 0, 0.5], ["Si", "2g", 0, 0.5, 0.8642]], "relaxed_in": "r²SCAN", "starting_structure": "a calculated one from the Alexandria database"}, "ground_state": {"method": "r²SCAN", "program": "dft", "energy_above_hull_meV_per_atom": 17, "magnetic_order": "none"}, "notes_on_the_results": {"notes": ["By Löwdin's projections, Ga's p orbital along the axis of Vzz holds 1.17 electrons, and the two across it 0.77 each on average. These counts move charge from anions to cations, so they compare only between sites with like neighbours, and to about 0.03 electron. In our tests such counts followed large changes of a gradient, but not always those of about 10%.", "At Ca, Zn1, Zn2, Zn3, Si1 and Si2, a coarser mesh of k-points may change the gradient by up to a quarter, or by 0.04 × 10²¹ V/m² where it is small."]}, "run_times": {"this_property": ["r²SCAN single point with electric field gradients (10 atoms, 2,250 k-points): 20 s on 16 vCPUs (AMD EPYC).", "r²SCAN single point with electric field gradients (10 atoms, 968 k-points): 33 s on 4 vCPUs (AMD EPYC).", "r²SCAN single point (10 atoms, 486 k-points): 29 s on 4 vCPUs (AMD EPYC).", "Together these used 9.5 vCPU-minutes."]}}